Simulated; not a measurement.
{"formula": "Ge4Te3Se", "space_group": "R3m", "property": "orbital make-up of the electronic states", "method": {"name": "r²SCAN+rVV10, with Löwdin's projections of the states", "program": "our DFT code", "known_error": "In our tests on 61 crystals, our DFT code and VASP agreed within 0.05 eV on a centre and 1 point on a share nine times in ten, but another choice of orbitals often changes a share by 10 to 60% of itself, and typically moves a centre by 0.1 eV, or by 0.3 for an early metal's d and 0.7 for a metal's p."}, "notes": ["Our DFT code projects the states on free atoms' orbitals, made orthogonal by Löwdin's method, and our own script averages over energy, so counts and shares are approximate.", "A shell's centre is the mean energy of the middle 80% of its filled states, over all its element's atoms, and its marks are the means around their 10% and 90% points. Its count includes its share of the bonds, so a formally empty shell has one too.", "Energies are from the valence-band top, and states are counted down to −17 eV. A shell may have gaps between its marks, so its centre is a mean and needn't be a level. Weight in a distant band can pull a mark far out, and the centre too.", "The shares of the highest filled and the lowest empty state are means over any states that are degenerate with them. Those within 0.3 eV can differ, since a flatter band nearby can outweigh that state.", "The rest of the states lies in shells that aren't named, such as most elements' outer s, or in no orbital, as between the atoms.", "These states are calculated without spin–orbit coupling, which would split Se 4p and Te 5p, and could mix or swap the make-up of the band edges.", "The remaining notes are on the crystal's structure and ground state.", "The ground state's two gaps alone don't show whether spin–orbit coupling has inverted the bands."], "caution": "The crystal's structure or ground state is in some doubt; see the notes after the results.", "values": {"filled_shells": {"Ge 4s": {"electrons_per_atom": 1.9, "centre_eV": -7.53, "lower_mark_eV": -11.2, "upper_mark_eV": -1.5}, "Ge 4p": {"electrons_per_atom": 2.2, "centre_eV": null, "lower_mark_eV": null, "upper_mark_eV": -1.4}, "Te 5s": {"electrons_per_atom": 1.8, "centre_eV": -11.6, "lower_mark_eV": -12.9, "upper_mark_eV": -6.6}, "Te 5p": {"electrons_per_atom": 4.1, "centre_eV": -3.27, "lower_mark_eV": -7.4, "upper_mark_eV": -1.0}, "Se 4p": {"electrons_per_atom": 4.3, "centre_eV": -3.72, "lower_mark_eV": -7.5, "upper_mark_eV": -1.7}}, "shares_within_0.3_eV_of_the_valence_band_top_percent": {"Te 5p": 51, "Ge 4s": 24, "Ge 4p": 14, "Se 4p": 6, "Te 5s": 2, "the rest": 3}, "shares_within_0.3_eV_of_the_conduction_band_bottom_percent": {"Ge 4p": 70, "Te 5p": 7, "Se 4p": 5, "Ge 4s": 3, "Te 5s": 1, "the rest": 14}, "shares_of_the_highest_filled_state_percent": {"Te 5p": 38, "Ge 4p": 28, "Ge 4s": 26, "Te 5s": 1, "Se 4p": 1, "the rest": 5}, "shares_of_the_lowest_empty_state_percent": {"Ge 4p": 67, "Te 5p": 14, "Ge 4s": 6, "Te 5s": 1, "Se 4p": 1, "the rest": 12}}, "structure": {"cell": {"a": 8.236, "c": 10.785}, "sites": [["Ge", "3a", 0, 0, 0], ["Ge", "9b", 0.1575, 0.8425, 0.3335], ["Te", "9b", 0.1664, 0.8336, 0.802], ["Se", "3a", 0, 0, 0.4559]], "relaxed_in": "r²SCAN+rVV10", "starting_structure": "an ordered model of a disordered alloy, made by putting other elements into a structure from the Materials Project or the Crystallography Open Database and relaxing it with the learned potential PET-OMat"}, "ground_state": {"method": "r²SCAN+rVV10", "program": "our DFT code", "energy_above_hull_meV_per_atom": 47, "magnetic_order": "none"}, "notes_on_the_results": {"notes": ["Part of Ge 4p lies far down, among the s bands, which pull its lower mark down to −10.9 eV, and can pull its centre too, which comes out at −4.01 eV, so neither is given as a value.", "The remaining notes are on the crystal's structure and ground state.", "In r²SCAN+rVV10, a gap as narrow as this crystal's is often half the real one, or less."]}, "run_times": {"this_property": ["Our DFT code, r²SCAN+rVV10 single point with density of states (8 atoms, 5×5×5 k-mesh, 10×10×10 k-mesh for the density of states): 15 s on 16 vCPUs (AMD EPYC)."]}}